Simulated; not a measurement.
{"formula": "AuGeAs", "space_group": "C2", "property": "Bader charges", "method": {"name": "r²SCAN, with Bader's analysis of the density", "program": "our DFT code", "known_error": "In our tests on over 100 crystals, our DFT code's and VASP's mean charges of an element differed by 0.01 e in the median, and by about 0.3 e at most, in perchlorates, where our DFT code's match a calculation with all the electrons."}, "notes": ["A Bader charge is not an oxidation state: in a salt it's usually smaller, and in an alloy it also counts how the atoms share the space.", "Our own script averages the atoms' charges, and gives any maximum of the density on a bond between two like atoms of a non-metal or metalloid to those atoms.", "The values leave out spin–orbit coupling."], "caution": "The crystal's structure or ground state is in some doubt; see the notes after the results.", "values": {"mean_charges_e": {"Au": -0.36, "Ge": 0.41, "As": -0.05}, "mean_basin_volumes_Å3": {"Au": 25.1, "Ge": 18.7, "As": 21.5}}, "structure": {"cell": {"a": 7.51, "b": 6.267, "c": 6.338, "beta": 118.85}, "sites": [["Au", "4c", 0.2486, 0, 0.2468], ["Ge", "4c", 0.1858, 0.3693, 0.0791], ["As", "4c", 0.1853, 0.1255, 0.5851]], "relaxed_in": "r²SCAN", "starting_structure": "a calculated one from the Materials Project"}, "ground_state": {"method": "r²SCAN", "program": "our DFT code", "energy_above_hull_meV_per_atom": 36, "magnetic_order": "none"}, "notes_on_the_results": {"notes": ["The remaining notes are on the crystal's structure and ground state.", "The crystal lies 36 meV per atom above another structure of this formula, one from our own calculations in space group Cc.", "In r²SCAN, a gap as narrow as this crystal's is often half the real one, or less."]}, "run_times": {"this_property": ["Our DFT code, r²SCAN single point with Bader charges (6 atoms, 300 k-points): 25 s on 4 vCPUs (AMD EPYC)."]}}